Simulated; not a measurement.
{"material": "NiBi3", "space_group": "Pnma (62)", "method": "Plane-wave PAW DFT in our DFT code, on a perfect, fully ordered crystal, which may really be disordered, or stable only at another pressure or temperature. The main method, r²SCAN, relaxed it at 0 K within its space group, and searched its primitive cell for a lower electronic or magnetic state. Its Fermi surface is in r²SCAN, PBEsol, LAK (the meta-GGA of Lebeda, Aschebrock and Kümmel), HSE06 and r²SCAN with spin–orbit coupling, all from that structure and any moments, with no further search. Spin–orbit coupling is left out unless it's named. The interpolated bands were cut into sheets at a row of energies, for a thermal mean at 295 K, and Chambers's formula was summed over the electrons' semiclassical orbits on them, without magnetic breakdown. Except in any section on phonons, the scattering isn't calculated. Every state is assumed to have either the same mean free path λ or the same relaxation time, whose size then cancels from the weak-field Hall coefficient. In PBEsol the sheets are the program's coarser ones, since the run with the usual ones failed. The Hall tensors for assumed scattering in PBEsol, at 295 K, and any bands' parts of them, come instead from further runs, in which our own code summed the weak-field limit of Chambers's formula over the sheets' triangles, with no orbits. Those sheets were cut at the usual accuracy.", "definitions": "The Hall tensor R is that of E = (R B) × J, and is negative for electrons. Its mean is a third of its trace. The Hall density is 1/|eR|, from that mean, and counts the carriers only for a single round pocket. ρλ is the resistivity times an equal path, and its mean is that of the mean conductivity. The Hall mobility is the size of the mean R over the mean resistivity, so in an anisotropic metal it mixes directions. It's left out where the anisotropy is extreme, or puts it above the mobility for every choice of axes. The ballistic conductance is per area of the named plane. x lies along a, y in the plane of a and b, and z at right angles to both.", "tests": "Our tests, as shares of a Hall tensor's largest component (or of 0.5e-10 m³/C, if that is more), for assumed scattering: in the main method, finer meshes and sheets moved about 4,000 metals' tensors at 0 K by a median 0.3%, about one in 100 by over 10%, and the worst by 56%. Our own sum over the triangles stands in for the orbits where the usual sheets failed, where ρλ differs over tenfold between directions, or where the tensors at 0 and 295 K lie very far apart. In PBEsol, VASP with BoltzTraP2 repeated 131 cells of up to 8 atoms within a median 2.5% for equal paths and 5% for equal times, though a tenth were over about 20% off, and the worst 73%. The finer settings moved the mean transverse magnetoresistance at 100 T nm by a median 0.3% of itself and up to 20%, where it's over 0.001%. HSE06's k-mesh is twice as coarse as the others', and neither it nor the phonons' meshes were tested.", "lab_check": "Our Hall coefficients missed their lab check, which was fixed beforehand for equal paths. In 15 nonmagnetic compounds at room temperature, two of them silicides and none an aluminide, the main method's differed from the measured ones by a median 59%, with one sign wrong, and 5 of 14 elements' signs were wrong too. For equal times the compounds' differed by 57%, with no sign wrong. With the phonons' own scattering they differed by 39%, with no sign wrong, in the 14 that gave a value. Most of the measurements are of films or were read off figures, and three doubtful ones were left out. Other studies of three of our worst misses, which we looked for only afterwards, differ from those used by up to tenfold and lie nearer to ours, so these figures may overstate our errors up to twofold.", "series": ["The Bi–Ni system: Hall coefficients"], "doubts": ["Dispersion may matter to its structure, and was left out, so any weakly bound layers or chains may lie too far apart.", "Some of these results are doubtful; see the notes after them."], "with_the_phonons'_scattering": "Its phonons weren't calculated, so its stability is unchecked too.", "Hall_coefficient_at_295_K_for_assumed_scattering_1e-10_m3_C": {"r²SCAN": {"equal_mean_free_paths": {"field along a": 2.74, "field along b": 5.36, "field along c": 4.31, "mean": 4.13}, "equal_relaxation_times": {"field along a": 2.48, "field along b": -2.03, "field along c": 2.98, "mean": 1.14}}, "PBEsol": {"equal_mean_free_paths": {"field along a": 3.52, "field along b": 2.74, "field along c": 4.19, "mean": 3.48}, "equal_relaxation_times": {"field along a": 2.48, "field along b": -3.48, "field along c": 2.47, "mean": 0.488}}, "LAK": {"equal_mean_free_paths": {"field along a": 2.89, "field along b": 3.97, "field along c": 5.08, "mean": 3.98}, "equal_relaxation_times": {"field along a": 2.51, "field along b": -2.52, "field along c": 3.34, "mean": 1.11}}, "HSE06": {"equal_mean_free_paths": {"field along a": 3.58, "field along b": 2.49, "field along c": 5.25, "mean": 3.77}, "equal_relaxation_times": {"field along a": 3.31, "field along b": -4.38, "field along c": 3.95, "mean": 0.96}}, "r²SCAN with spin–orbit coupling": {"equal_mean_free_paths": {"field along a": 1.17, "field along b": -14.8, "field along c": 6.53, "mean": -2.35}, "equal_relaxation_times": {"field along a": 2.3, "field along b": -17.5, "field along c": 4.56, "mean": -3.54}}}, "its_mean_for_equal_paths": {"sign": "The methods disagree on its sign.", "range_across_methods_1e-10_m3_C": 6.48, "as_percent_of_their_mean_size": 180.0}, "from_that_mean": {"r²SCAN": {"sign": "as of holes", "Hall_density_1e22_per_cm3": 1.51, "Hall_density_per_atom": 0.417, "Hall_mobility_for_each_nm_of_path_cm2_V_s": 1.78}, "PBEsol": {"sign": "as of holes", "Hall_density_1e22_per_cm3": 1.79, "Hall_density_per_atom": 0.495, "Hall_mobility_for_each_nm_of_path_cm2_V_s": 1.55}, "LAK": {"sign": "as of holes", "Hall_density_1e22_per_cm3": 1.57, "Hall_density_per_atom": 0.433, "Hall_mobility_for_each_nm_of_path_cm2_V_s": 1.68}, "HSE06": {"sign": "as of holes", "Hall_density_1e22_per_cm3": 1.65, "Hall_density_per_atom": 0.457, "Hall_mobility_for_each_nm_of_path_cm2_V_s": 1.65}, "r²SCAN with spin–orbit coupling": {"sign": "as of electrons", "Hall_density_1e22_per_cm3": 2.65, "Hall_density_per_atom": 0.733, "Hall_mobility_for_each_nm_of_path_cm2_V_s": 0.797}}, "by_band_in_r²SCAN_for_equal_paths": {"about": "The bands near the Fermi level, upwards in energy, but for those with next to no part. Two that a screw axis sticks together on a face of the zone count as one.", "bands": [{"percent_of_the_conductivity": 4.0, "part_of_the_mean_Hall_coefficient_1e-10_m3_C": 2.38}, {"percent_of_the_conductivity": 24.9, "part_of_the_mean_Hall_coefficient_1e-10_m3_C": 0.752}, {"percent_of_the_conductivity": 24.7, "part_of_the_mean_Hall_coefficient_1e-10_m3_C": -0.148}, {"percent_of_the_conductivity": 46.4, "part_of_the_mean_Hall_coefficient_1e-10_m3_C": 1.16}]}, "magnetoresistance": {"about": "The rise of the resistivity in a field, in % and to no finer than 0.001, for equal paths. It depends only on the field times the path. A mean is over fields and currents along x, y and z. These values have no lab check.", "transverse_mean": {"r²SCAN": {"100 T nm": 3.3, "1000 T nm": 76.0}, "PBEsol": {"100 T nm": 3.7, "1000 T nm": 82.0}, "LAK": {"100 T nm": 3.2, "1000 T nm": 72.0}, "HSE06": {"100 T nm": 3.5, "1000 T nm": 77.0}, "r²SCAN with spin–orbit coupling": {"100 T nm": 2.0, "1000 T nm": 69.0}}, "longitudinal_mean": {"r²SCAN": {"100 T nm": 1.5, "1000 T nm": 24.0}, "PBEsol": {"100 T nm": 1.6, "1000 T nm": 25.0}, "LAK": {"100 T nm": 1.6, "1000 T nm": 23.0}, "HSE06": {"100 T nm": 1.6, "1000 T nm": 25.0}, "r²SCAN with spin–orbit coupling": {"100 T nm": 0.62, "1000 T nm": 15.0}}, "in_r²SCAN_at_100_T_nm": {"field along x": {"current along x": 2.5, "current along y": 0.8, "current along z": 6.6}, "field along y": {"current along x": 2.9, "current along y": 0.37, "current along z": 3.4}, "field along z": {"current along x": 5.3, "current along y": 0.78, "current along z": 1.7}}}, "Fermi_surface": {"r²SCAN": {"rho_lambda_1e-16_ohm_m2": {"along a": 41.7, "along b": 13.2, "along c": 33.9, "mean": 23.2}, "mean_speed_1e5_m_s": 4.75, "ballistic_conductance_1e15_S_m2": {"(001)": 0.248, "(100)": 0.223, "(010)": 0.46, "(110)": 0.432, "(101)": 0.234, "(011)": 0.441, "(111)": 0.419}}, "PBEsol": {"rho_lambda_1e-16_ohm_m2": {"along a": 36.8, "along b": 13.3, "along c": 32.0, "mean": 22.4}, "mean_speed_1e5_m_s": 4.53, "ballistic_conductance_1e15_S_m2": {"(001)": 0.26, "(100)": 0.242, "(010)": 0.462, "(110)": 0.436, "(101)": 0.252, "(011)": 0.445, "(111)": 0.424}}, "LAK": {"rho_lambda_1e-16_ohm_m2": {"along a": 41.6, "along b": 13.6, "along c": 34.1, "mean": 23.7}, "mean_speed_1e5_m_s": 4.68, "ballistic_conductance_1e15_S_m2": {"(001)": 0.246, "(100)": 0.221, "(010)": 0.448, "(110)": 0.421, "(101)": 0.232, "(011)": 0.429, "(111)": 0.408}}, "HSE06": {"rho_lambda_1e-16_ohm_m2": {"along a": 39.8, "along b": 13.5, "along c": 31.4, "mean": 22.9}, "mean_speed_1e5_m_s": 5.51, "ballistic_conductance_1e15_S_m2": {"(001)": 0.263, "(100)": 0.23, "(010)": 0.456, "(110)": 0.43, "(101)": 0.245, "(011)": 0.438, "(111)": 0.417}}, "r²SCAN with spin–orbit coupling": {"rho_lambda_1e-16_ohm_m2": {"along a": 66.5, "along b": 14.9, "along c": 51.7, "mean": 29.5}, "mean_speed_1e5_m_s": 4.29, "ballistic_conductance_1e15_S_m2": {"(001)": 0.166, "(100)": 0.15, "(010)": 0.39, "(110)": 0.362, "(101)": 0.16, "(011)": 0.373, "(111)": 0.35}}}, "at_0_K": {"Hall_coefficient_1e-10_m3_C": {"r²SCAN": {"equal_mean_free_paths": {"field along a": 2.45, "field along b": 8.22, "field along c": 3.67, "mean": 4.78}, "equal_relaxation_times": {"field along a": 2.06, "field along b": -1.41, "field along c": 2.75, "mean": 1.14}}}, "largest_change_of_a_component_with_finer_meshes_and_sheets_in_r²SCAN": {"equal_mean_free_paths": {"1e-10_m3_C": 0.056, "percent_of_the_largest_component": 0.7}, "equal_relaxation_times": {"1e-10_m3_C": 0.011, "percent_of_the_largest_component": 0.4}}}, "copper_calculated_likewise": {"Hall_coefficient_at_295_K_1e-10_m3_C": {"with_the_phonons'_scattering": {"r²SCAN": -0.399, "PBEsol": -0.389, "RPBE": -0.477}, "equal_mean_free_paths": {"r²SCAN": -0.357, "PBEsol": -0.358, "LAK": -0.35, "HSE06": -0.375}, "equal_relaxation_times": {"r²SCAN": -0.452, "PBEsol": -0.453, "LAK": -0.444, "HSE06": -0.472}}, "transverse_magnetoresistance_at_100_T_nm_percent": {"r²SCAN": 0.027, "PBEsol": 0.027, "LAK": 0.027, "HSE06": 0.028}}, "structure_in_r²SCAN": {"conventional_cell": {"lengths_A": [9.1878, 4.0899, 11.759], "angles_deg": [90.0, 90.0, 90.0]}, "primitive_vectors_A": [[9.1878, 0.0, 0.0], [0.0, 4.0899, 0.0], [0.0, 0.0, 11.759]], "fractional_sites": [["Ni", 0.0806, 0.25, 0.0209], ["Ni", 0.4194, 0.75, 0.5209], ["Ni", 0.9194, 0.75, 0.9791], ["Ni", 0.5806, 0.25, 0.4791], ["Bi", 0.2949, 0.25, 0.4007], ["Bi", 0.2051, 0.75, 0.9007], ["Bi", 0.7051, 0.75, 0.5993], ["Bi", 0.7949, 0.25, 0.0993], ["Bi", 0.3482, 0.25, 0.1089], ["Bi", 0.1518, 0.75, 0.6089], ["Bi", 0.6518, 0.75, 0.8911], ["Bi", 0.8482, 0.25, 0.3911], ["Bi", 0.4199, 0.25, 0.676], ["Bi", 0.0801, 0.75, 0.176], ["Bi", 0.5801, 0.75, 0.324], ["Bi", 0.9199, 0.25, 0.824]]}, "notes_on_the_results": {"doubts": ["For a field along at least one axis, the Hall coefficient's sign depends on the scattering.", "In r²SCAN its ρλ differs 3.2-fold between directions, so a polycrystal's Hall coefficient can lie far from this mean."]}, "run_times": ["r²SCAN relaxation of the crystal, with a search for lower electronic states, in our DFT code (16 atoms): 747 s on 32 vCPUs (AMD EPYC).", "r²SCAN Fermi sheets at 295 K, with their orbits in a magnetic field, in our DFT code (16 atoms): 722 s on 16 vCPUs (Intel Xeon).", "r²SCAN Fermi sheets at 0 K, with their orbits in a magnetic field, in our DFT code, 2 runs (16 atoms): 87 to 298 s each on 16 vCPUs (Intel Xeon).", "PBEsol Fermi sheets at 295 K, with their orbits in a magnetic field, in our DFT code, in which at least one calculation stopped for want of memory: 129 s on 16 vCPUs (AMD EPYC).", "PBEsol Fermi sheets at 295 K, with their orbits in a magnetic field, in our DFT code (16 atoms): 68 s on 16 vCPUs (AMD EPYC).", "LAK Fermi sheets at 295 K, with their orbits in a magnetic field, in our DFT code (16 atoms): 247 s on 16 vCPUs (AMD EPYC).", "HSE06 Fermi sheets at 295 K, with their orbits in a magnetic field, in our DFT code (16 atoms): 543 s on 16 vCPUs (Intel Xeon).", "r²SCAN with spin–orbit coupling Fermi sheets at 295 K, with their orbits in a magnetic field, in our DFT code (16 atoms): 592 s on 16 vCPUs (Intel Xeon).", "PBEsol Fermi sheets at 295 K, for the sum over their triangles, in our DFT code (16 atoms): 460 s on 16 vCPUs (Intel Xeon)."]}